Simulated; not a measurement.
{"formula": "YPo", "space_group": "Fm-3m", "property": "orbital make-up of the electronic states", "method": {"name": "r²SCAN+rVV10, with Löwdin's projections of the states", "program": "our DFT code", "known_error": "In our tests on 61 crystals, our DFT code and VASP agreed within 0.05 eV on a centre and 1 point on a share nine times in ten, but another choice of orbitals often changes a share by 10 to 60% of itself, and typically moves a centre by 0.1 eV, or by 0.3 for an early metal's d and 0.7 for a metal's p."}, "notes": ["Our DFT code projects the states on free atoms' orbitals, made orthogonal by Löwdin's method, and our own script averages over energy, so counts and shares are approximate.", "A shell's centre is the mean energy of the middle 80% of its filled states, over all its element's atoms, and its marks are the means around their 10% and 90% points. Its count includes its share of the bonds, so a formally empty shell has one too.", "Energies are from the Fermi level, and states are counted down to −17 eV. A shell may have gaps between its marks, so its centre is a mean and needn't be a level. Weight in a distant band can pull a mark far out, and the centre too.", "Densities of states are of both spins, and are converged to about 5%, except beside narrow peaks and in dips. Those at the Fermi level are averaged over about 0.1 eV, so beside a steep edge they take in its tail.", "The rest of the states lies in shells that aren't named, such as most elements' outer s, or in no orbital, as between the atoms. Most metals' empty p shells aren't projected on, so their neighbours' counts and shares take in part of that weight.", "The d shell of Y is wide enough to take in part of the neighbours' states, so its weight in the filled states and at the Fermi level can be too high.", "These states are calculated without spin–orbit coupling, which would split Po 6p.", "The remaining notes are on the crystal's structure and ground state.", "A real form can lie above another if it is made at high pressure or temperature. DFT can also misrank two forms, as r²SCAN puts rutile above anatase, and hcp Co above bcc.", "One compound that might be among its lowest competing phases, Y₈Po₃ (structure by analogy, space group C2/m, with 44 atoms in its primitive cell), went uncalculated, so the energy above the hull may be too low.", "Nearly all the compounds of Po from which the hull is built are copies of like elements' compounds, so a missing competing phase is likelier than usual."], "values": {"filled_shells": {"Y 4d": {"electrons_per_atom": 2.2, "centre_eV": -3.1, "lower_mark_eV": -8.9, "upper_mark_eV": -0.2}, "Po 6p": {"electrons_per_atom": 4.5, "centre_eV": -4.53, "lower_mark_eV": -5.8, "upper_mark_eV": -3.5}}, "states_at_the_fermi_level_per_eV_per_atom": 0.67, "mean_states_per_eV_per_atom_in_ranges_from_the_fermi_level": {"−1.5 to 0 eV": 0.33, "−0.3 to 0 eV": 0.6, "0 to 0.3 eV": 0.71, "0 to 1.5 eV": 1.22}, "shares_at_the_fermi_level_percent": {"Y 4d": 83, "Po 6p": 6, "the rest": 11}, "states_at_the_fermi_level_per_eV_per_atom_of_its_element": {"Y 4d": 1.11, "Po 6p": 0.081}}, "structure": {"cell": {"a": 6.304}, "sites": [["Y", "4a", 0, 0, 0], ["Po", "4b", 0.5, 0.5, 0.5]], "relaxed_in": "r²SCAN+rVV10", "starting_structure": "a measured one from the Crystallography Open Database"}, "ground_state": {"method": "r²SCAN+rVV10", "program": "our DFT code", "energy_above_hull_meV_per_atom": 79, "magnetic_order": "none"}, "notes_on_the_results": {"notes": ["Within 1.5 eV of the Fermi level the density of states, per eV and atom and averaged over about 0.1 eV, is highest (2.41) at the upper end of that range. Within 1.5 eV of the Fermi level it is lowest (0.085) at the lower end of that range.", "The remaining notes are on the crystal's structure and ground state.", "The crystal lies 79 meV per atom above another structure of this formula, one built by analogy with a form of YTe, in space group P-6m2."]}, "run_times": {"this_property": ["Our DFT code, r²SCAN+rVV10 single point with density of states (2 atoms, 10×10×10 k-mesh, 18×18×18 k-mesh for the density of states): 11 s on 4 vCPUs (AMD EPYC)."]}}